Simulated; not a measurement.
{"formula": "InSbSe", "space_group": "Cm", "property": "spontaneous polarisation and its reversal", "method": {"name": "r²SCAN+rVV10, with a search for a non-polar structure from which the Berry phase could be followed, at 0 K", "program": "The DFT code, with our own scripts for that search", "known_error": "The error of these figures isn't known, since our tests against measurement counted no such run."}, "notes": ["Of three far references that were found, DFT was given only the one that a learned potential, PET-OMat, chose after relaxing each itself. No value here is the potential's.", "References were sought only in the crystal's primitive cell. An antipolar order that needs a larger cell wasn't tried, and could lie far lower, even below the crystal.", "The search can miss a real ferroelectric, as in our tests it did NaNO₂, which reverses by turning its groups.", "The values leave out spin–orbit coupling.", "The remaining notes are on the crystal's structure and ground state.", "The gap in r²SCAN+rVV10 is typically 20 to 30% too narrow, by our tests."], "caution": "Some of these results are doubtful; see the notes after them.", "values": {"spontaneous_polarisation_μC_per_cm2": null, "switching_barrier_upper_bound_meV_per_atom": null, "polar_well_depth_upper_bound_meV_per_atom": null, "ideal_switching_field_upper_bound_MV_per_cm": null}, "structure": {"cell": {"a": 15.952, "b": 4.063, "c": 6.801, "beta": 114.14}, "sites": [["In", "2a", 0, 0, 0], ["In", "2a", 0.4903, 0, 0.4518], ["Sb", "2a", 0.1882, 0, 0.2714], ["Sb", "2a", 0.6816, 0, 0.5589], ["Se", "2a", 0.4206, 0, 0.7426], ["Se", "2a", 0.8943, 0, 0.2162]], "relaxed_in": "r²SCAN+rVV10", "starting_structure": "a calculated one from the Alexandria database"}, "ground_state": {"method": "r²SCAN+rVV10", "program": "dft", "energy_above_hull_meV_per_atom": 29, "magnetic_order": "none"}, "notes_on_the_results": {"notes": ["This run failed a check, so its figures are only in these notes, as calculated, and aren't given as values. The non-polar structure that was found is so distant that, without a firm path to it, it says little of the polar well.", "No polarisation or barrier is given. The reference is a non-polar structure halfway to the reversed crystal, but it has no gap, or one under 0.15 eV, in r²SCAN+rVV10 (whose gaps are usually too narrow). Each atom is taken straight to a nearby place of its kind in the reversed copy, so routes on which a group turns far, and most on which layers slide, aren't tried.", "Relaxed with its symmetry held, the reference has space group Immm, and came out 266 meV per atom above the crystal.", "With its own axes and origin, it has a = 3.721 Å, b = 5.67 Å and c = 15.232 Å, with In at 4i (0, 0, 0.191), Sb at 2a (0, 0, 0), Sb at 2c (0.5, 0.5, 0) and Se at 4j (0.5, 0, 0.3211).", "The search found only far references, which take a large shear, or a shift of over 1.2 Å for some atom or 0.56 Å as a root mean square. A real crystal may well not switch by so long a route."]}, "run_times": {"this_property": ["The learned potential PET-OMat, screening of polarisation-switching paths (6 atoms, 3 paths): 13 s on 4 vCPUs (Intel Xeon).", "r²SCAN+rVV10 relaxation (6 atoms, 48 k-points, 17 steps): 48 s on 4 vCPUs (Intel Xeon).", "r²SCAN+rVV10 relaxation, 2 runs (6 atoms): 7 s (240 k-points, 5 steps) and 16 s (560 k-points, 6 steps) on 16 vCPUs (Intel Xeon).", "Together these used 10 vCPU-minutes."]}}